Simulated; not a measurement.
{"formula": "Ni(H2PO2)2·6H2O", "space_group": "C2/c", "property": "orbital make-up of the electronic states", "method": {"name": "r²SCAN+rVV10, with Löwdin's projections of the states", "program": "our DFT code", "known_error": "In our tests on 61 crystals, our DFT code and VASP agreed within 0.05 eV on a centre and 1 point on a share nine times in ten, but another choice of orbitals often changes a share by 10 to 60% of itself, and typically moves a centre by 0.1 eV, or by 0.3 for an early metal's d and 0.7 for a metal's p."}, "notes": ["Our DFT code projects the states on free atoms' orbitals, made orthogonal by Löwdin's method, and our own script averages over energy, so counts and shares are approximate.", "A shell's centre is the mean energy of the middle 80% of its filled states, over all its element's atoms, and its marks are the means around their 10% and 90% points. Its count includes its share of the bonds, so a formally empty shell has one too.", "What a shell has below the lowest energy that is counted, as in the 2s bands of N, O and F, is left out, so its count can be short.", "Energies are from the valence-band top, and states are counted down to −12 eV. A shell may have gaps between its marks, so its centre is a mean and needn't be a level. Weight in a distant band can pull a mark far out, and the centre too.", "The shares of the highest filled and the lowest empty state are means over any states that are degenerate with them. Those within 0.3 eV can differ, since a flatter band nearby can outweigh that state.", "The rest of the states lies in shells that aren't named, such as most elements' outer s, or in no orbital, as between the atoms. Most metals' empty p shells aren't projected on, so their neighbours' counts and shares take in part of that weight.", "The remaining notes are on the crystal's structure and ground state.", "Without a U, the gap in r²SCAN+rVV10 of a compound with moments on an open d shell can be several times too narrow.", "r²SCAN+rVV10 can choose the wrong magnetic order, or give one to a crystal that really has none."], "caution": "The crystal's structure or ground state is in some doubt; see the notes after the results.", "structure": {"cell": {"a": 9.952, "b": 10.017, "c": 9.985, "beta": 94.14}, "sites": [["Ni", "4e", 0, 0.2225, 0.25], ["H", "8f", 0.0372, 0.176, 0.0023], ["H", "8f", 0.0525, 0.4851, 0.1926], ["H", "8f", 0.0592, 0.0329, 0.8113], ["H", "8f", 0.075, 0.2901, 0.5002], ["H", "8f", 0.128, 0.3913, 0.9324], ["H", "8f", 0.2178, 0.0453, 0.6056], ["H", "8f", 0.2546, 0.2825, 0.1831], ["H", "8f", 0.2585, 0.1723, 0.3013], ["P", "8f", 0.2237, 0.4765, -0.0021], ["O", "4e", 0, 0.0209, 0.25], ["O", "4e", 0, 0.4283, 0.25], ["O", "8f", 0.0412, 0.2092, 0.453], ["O", "8f", 0.1482, 0.4261, 0.5828], ["O", "8f", 0.1711, 0.1087, 0.9237], ["O", "8f", 0.2023, 0.2152, 0.2286]], "relaxed_in": "r²SCAN+rVV10", "starting_structure": "a measured one from the Crystallography Open Database"}, "values": {"filled_shells": {"Ni 3d": {"electrons_per_atom": 8.2, "centre_eV": -0.95, "lower_mark_eV": -4.4, "upper_mark_eV": 0.0}, "H 1s": {"electrons_per_atom": 0.5, "centre_eV": -6.5, "lower_mark_eV": -9.4, "upper_mark_eV": -1.7}, "P 3p": {"electrons_per_atom": 1.9, "centre_eV": -5.83, "lower_mark_eV": -8.7, "upper_mark_eV": -4.1}, "O 2p": {"electrons_per_atom": 5.1, "centre_eV": -4.11, "lower_mark_eV": -8.2, "upper_mark_eV": -1.7}}, "shares_within_0.3_eV_of_the_valence_band_top_percent": {"Ni 3d": 86, "O 2p": 13, "H 1s": 1, "the rest": 1}, "shares_within_0.3_eV_of_the_conduction_band_bottom_percent": {"Ni 3d": 83, "O 2p": 9, "H 1s": 2, "the rest": 6}, "shares_of_the_highest_filled_state_percent": {"Ni 3d": 86, "O 2p": 13, "the rest": 1}, "shares_of_the_lowest_empty_state_percent": {"Ni 3d": 73, "H 1s": 8, "O 2p": 6, "the rest": 13}, "other_spins_edge_below_the_valence_band_top_eV": 0.28, "other_spins_edge_above_the_conduction_band_bottom_eV": 1.3, "top_and_bottom_have_opposite_spins": false}, "ground_state": {"method": "r²SCAN+rVV10", "program": "our DFT code", "energy_above_hull_meV_per_atom": 49, "magnetic_order": "ferromagnetic", "kind_of_order_is_decided_in_this_method": false}, "notes_on_the_results": {"notes": ["The remaining notes are on the crystal's structure and ground state.", "Its volume ends 7% smaller than in the measured structure from which it began. The calculation leaves out thermal and zero-point expansion.", "The magnetic order is undecided, since the lowest states are too close to rank with confidence.", "The gap depends on the order: in r²SCAN+rVV10 and on the same k-points, another state, with opposed spins and no net moment, has a gap that is 0.11 eV wider."]}, "run_times": {"this_property": ["Our DFT code, r²SCAN+rVV10 single point with density of states (58 atoms, 48 k-points, 384-point k-mesh for the density of states, spin-polarised): 4.2 min on 16 vCPUs (Intel Xeon)."]}}